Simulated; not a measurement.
{"formula": "MnPd3Te8", "space_group": "C2/m", "property": "orbital make-up of the electronic states", "method": {"name": "r²SCAN+rVV10, with Löwdin's projections of the states", "program": "our DFT code", "known_error": "In our tests on 61 crystals, our DFT code and VASP agreed within 0.05 eV on a centre and 1 point on a share nine times in ten, but another choice of orbitals often changes a share by 10 to 60% of itself, and typically moves a centre by 0.1 eV, or by 0.3 for an early metal's d and 0.7 for a metal's p."}, "notes": ["Our DFT code projects the states on free atoms' orbitals, made orthogonal by Löwdin's method, and our own script averages over energy, so counts and shares are approximate.", "A shell's centre is the mean energy of the middle 80% of its filled states, over all its element's atoms, and its marks are the means around their 10% and 90% points. Its count includes its share of the bonds, so a formally empty shell has one too.", "Energies are from the Fermi level, and states are counted down to −12 eV, or −17 for Te 5s and Te 5p. A shell may have gaps between its marks, so its centre is a mean and needn't be a level. Weight in a distant band can pull a mark far out, and the centre too.", "Densities of states are of both spins, and are converged to about 5%, except beside narrow peaks and in dips. Those at the Fermi level are averaged over about 0.1 eV, so beside a steep edge they take in its tail.", "The rest of the states lies in shells that aren't named, such as most elements' outer s, or in no orbital, as between the atoms. Most metals' empty p shells aren't projected on, so their neighbours' counts and shares take in part of that weight.", "These states are calculated without spin–orbit coupling, which would split Te 5p.", "The remaining notes are on the crystal's structure and ground state.", "r²SCAN+rVV10 can give a metal moments that are too large, or that the real one lacks, and can choose the wrong order."], "caution": "The crystal's structure or ground state is in some doubt; see the notes after the results.", "structure": {"cell": {"a": 10.589, "b": 8.085, "c": 8.764, "beta": 127.1}, "sites": [["Mn", "2a", 0, 0, 0], ["Pd", "2b", 0, 0.5, 0], ["Pd", "4f", 0.25, 0.25, 0.5], ["Te", "4i", 0.0387, 0, 0.3369], ["Te", "4i", 0.4634, 0, 0.6655], ["Te", "8j", 0.2158, 0.2506, 0.1661]], "relaxed_in": "r²SCAN+rVV10", "starting_structure": "a calculated one from the Alexandria database"}, "values": {"filled_shells": {"Mn 3d": {"electrons_per_atom": 5.5, "centre_eV": -3.41, "lower_mark_eV": -4.7, "upper_mark_eV": -1.6}, "Pd 4d": {"electrons_per_atom": 9.1, "centre_eV": -3.84, "lower_mark_eV": -5.4, "upper_mark_eV": -2.3}, "Te 5s": {"electrons_per_atom": 1.9, "centre_eV": -11.65, "lower_mark_eV": -12.8, "upper_mark_eV": -7.1}, "Te 5p": {"electrons_per_atom": 4.2, "centre_eV": -3.34, "lower_mark_eV": -5.7, "upper_mark_eV": -0.9}}, "states_at_the_fermi_level_per_eV_per_atom": 0.48, "mean_states_per_eV_per_atom_in_ranges_from_the_fermi_level": {"−1.5 to 0 eV": 0.49, "−0.3 to 0 eV": 0.37, "0 to 0.3 eV": 0.52, "0 to 1.5 eV": 0.6}, "shares_at_the_fermi_level_percent": {"Te 5p": 68, "Pd 4d": 17, "Mn 3d": 7, "Te 5s": 4, "the rest": 4}, "states_at_the_fermi_level_per_eV_per_atom_of_its_element": {"Mn 3d": 0.42, "Pd 4d": 0.32, "Te 5s": 0.03, "Te 5p": 0.49}}, "ground_state": {"method": "r²SCAN+rVV10", "program": "our DFT code", "energy_above_hull_meV_per_atom": 18, "magnetic_order": "antiferromagnetic", "kind_of_order_is_decided_in_this_method": false}, "notes_on_the_results": {"notes": ["Within 1.5 eV of the Fermi level the density of states, per eV and atom and averaged over about 0.1 eV, is highest (0.71) at the lower end of that range. Within 1.5 eV of the Fermi level it is lowest (0.32) at −0.30 eV.", "The remaining notes are on the crystal's structure and ground state.", "The magnetic order is undecided, since the lowest states are too close to rank with confidence."]}, "run_times": {"this_property": ["Our DFT code, r²SCAN+rVV10 single point with density of states (24 atoms, 5×5×5 k-mesh, 8×8×8 k-mesh for the density of states, spin-polarised): 4.2 min on 16 vCPUs (AMD EPYC)."]}}